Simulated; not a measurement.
{"formula": "Mg2CdSeS2", "space_group": "Cmc2_1", "property": "point defect", "of": {"defect": "S on Se's site"}, "method": {"name": "r²SCAN+rVV10 supercell at one k-point, searched from several starting structures in PBEsol, corrected for its size, and set against HSE06's band edges", "program": "VASP 6.6.1, with our DFT code for the band edges and the permittivity, and pydefect 0.10.1 for the correction", "known_error": "This sort of defect wasn't checked systematically, but donors' levels deeper than 0.1 eV were 0.4 eV from measured ones on average, and anion vacancies' 0.6 eV; formation energies were 0.5 eV off for Schottky and Frenkel pairs, nearly all in halides, and a like calculation of neutral oxygen vacancies was 0.8 eV off."}, "notes": ["Charges from +4 to −2 were calculated, in a supercell of 48 atoms whose images lie 9.7 Å apart. There, at one mean-value k-point, away from Γ, VASP relaxed 22 defect structures with PBEsol, and then, with r²SCAN+rVV10, the best at each charge that the defect held. A relaxation stops, often at its first step in the second functional, once it is predicted to gain under 4 meV more in the first or 8 meV in the second, and that gain is counted. One that runs out of steps may have up to 50 meV left. The size correction (after Kumagai and Oba) uses a static permittivity of 7.0 to 7.7 by axis.", "An electron that might trap itself beside it wasn't sought. Only the nearest neighbours are listed, so longer bonds may be left out. HSE06 often makes so wide a gap too narrow, by a few tenths of an eV or, in the widest, by over 2 eV, so levels may lie further from one edge or both than is given, and one just inside the true gap may be missed. The edges' error also passes into the formation energies of charged states, and of those with a shallow or localised carrier.", "The remaining notes are on the crystal's structure and ground state.", "The gap in r²SCAN+rVV10 is typically 20 to 30% too narrow, by our tests."], "caution": "Some of these results are doubtful; see the notes after them.", "structure": {"cell": {"a": 12.379, "b": 7.112, "c": 6.644}, "sites": [["Mg", "8b", 0.1739, 0.1601, 0], ["Cd", "4a", 0, 0.3201, 0.4829], ["Se", "4a", 0, 0.3205, 0.8823], ["S", "8b", 0.1735, 0.1604, 0.3684]], "relaxed_in": "r²SCAN+rVV10", "starting_structure": "a calculated one from the Alexandria database"}, "values": {"host_band_gap_eV": 3.44, "stable_charges": [0], "transition_levels": [], "formation_energy_with_fermi_level_at_valence_band_top_eV": {"0": -0.11}, "formation_energy_with_fermi_level_in_mid_gap_eV": -0.11, "growth_for_these_energies": {"favours_the_defect": "most", "chemical_potentials_from_elements_at_0_K_eV": {"S": -0.12, "Se": 0.0}, "in_equilibrium_with": ["the phases into which the crystal would decompose, in its place", "solid CdSe from the Materials Project", "solid CdS from the Materials Project"]}, "opposite_growth": {"chemical_potentials_from_elements_at_0_K_eV": {"S": -0.52, "Se": -0.07}, "in_equilibrium_with": ["the phases into which the crystal would decompose, in its place", "solid MgS from the Materials Project", "solid MgSe from the Materials Project"], "adds_to_formation_energy_eV": 0.33}}, "ground_state": {"method": "r²SCAN+rVV10", "program": "our DFT code", "energy_above_hull_meV_per_atom": 59, "magnetic_order": "none"}, "notes_on_the_results": {"notes": ["Its formation energy is below zero at every Fermi level, so either the crystal takes up this defect in bulk, or a competing phase that would limit it isn't listed.", "Aligned by the mean electrostatic potential, HSE06's valence-band top lies 0.37 eV below r²SCAN+rVV10's, and its conduction-band bottom 0.14 eV above r²SCAN+rVV10's, whose gap is 2.92 eV with the supercell's settings. Unless it is said below, a deep level stays put while those edges move, so its depth changes by that edge's shift.", "At a charge of 0, it has 2 Mg at 2.46 Å and 2 Cd at 2.57 Å, where Se had 2 Mg at 2.56 Å and 2 Cd at 2.65 Å. At a charge of +1 the defect has the localised hole. 75% of its orbital is on one Se, with 8% on another Se nearby. The first Se's 2 bonds to Mg, of 2.56 Å, lengthen by 0.06 Å, and its 2 bonds to Cd, of 2.66 Å, lengthen by between 0.04 and 0.93 Å. The Se moves 0.39 Å relative to those neighbours.", "These energies put the crystal 59 meV per atom above its competing phases of other formulas, so it is taken as level with them, which narrows the chemical potentials' range or fixes them.", "The following capture's numbers are only for information, and aren't settled, since the energy of one of its two charges isn't. At a charge of +1 the defect can capture an electron from the conduction-band bottom, which frees 3.17 eV. The atoms then move, by 8.1 amu^½ Å in mass-weighted distance, and give 1.02 eV to phonons, so the emission peaks at 2.14 eV. Of that relaxation, 0.16 eV is the correction for the cell's size, mostly for the ions' polarisation beyond it. The motion and its forces are only those within the cell. By the forces that set off that motion, the phonons' mean energy is 19 meV, and so the Huang–Rhys factor is 53. That makes the band 0.33 eV wide at half its height in the cold, and 0.55 eV at 300 K. The two states' parabolas cross 1.1 eV up, which is the classical barrier to capture without light. Any error in HSE06's gap passes into these energies.", "A hole traps itself beside it by 0.27 eV, and in the perfect crystal by 0.27 eV, so the defect hardly binds it, and the energy and levels at a charge of +1 aren't counted.", "These numbers aren't settled, and are only for information. With the Fermi level at the valence-band top, the formation energy came out at 0.64 eV at a charge of +2 and −0.38 eV at +1. A localised carrier's energy is from an orbital of the distorted cell without it, and moves with its band edge from r²SCAN to HSE06. Counted from the valence-band top, the runs put the level (+1/0) at 0.27 eV.", "No growth is in equilibrium with so unstable a crystal. Its own atoms' chemical potentials are on average 0.06 eV higher than those that are used, and one element's may be many times that, which would shift the formation energies, but not the levels."]}, "run_times": {"this_property": ["Our DFT code, r²SCAN single point, 2 runs (12 atoms): 8 s (36 k-points) and 43 s (128 k-points) on 4 vCPUs.", "Our DFT code, r²SCAN single point with band energies, 3 runs (12 atoms): from 18 s (36 k-points, bands at 4 k-points) to 36 s (36 k-points, bands at 63 k-points) on 4 vCPUs (Intel Xeon), summing to 77 s.", "Our DFT code, HSE06 single point with band energies (12 atoms, 36 k-points, bands at 1 k-point): 70 s on 16 vCPUs (Intel Xeon).", "Our DFT code, r²SCAN DFPT Γ-point phonons, permittivity and Born charges with their ground state (12 atoms, 72 k-points, further k-points of its own for the field's response): 35 s on 16 vCPUs (AMD EPYC).", "pydefect, finite-size charge corrections, 27 runs: 2 to 3 s each on 4 vCPUs, summing to 64 s.", "Its runs, timed or not, include those on the perfect crystal, and any on an element, but not those behind its hull of competing phases."]}}